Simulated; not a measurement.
{"formula": "LiGdCu2P2", "space_group": "P-3m1", "property": "relaxed structure and formation energy", "method": {"name": "r²SCAN", "program": "dft", "known_error": "On compounds other than oxides and halides in our tests, it missed measured formation enthalpies by 0.06 eV per atom and volumes by 1.6% on average. Its competing phases and elements may have used any of our builds. Put on one zero, their energies agreed within 0.13 meV per atom in nine of ten, but about one magnetic run in fifty ended in another state."}, "notes": ["A learned potential took the relaxation's first steps, and DFT finished it. No distortion of lower symmetry was looked for, except any that an order of spins or orbitals brings, so the crystal may be unstable against one.", "The hull is built from a list of measured and predicted phases of these elements, in the same method. Most of those were relaxed by a learned potential and then loosely by DFT, which in a few left the potential's cell as it was.", "In our tests the cohesive energies of 22 transition metals missed by 0.4 eV per atom on average, and a compound carries its elements' errors in proportion.", "The states at the Fermi level are averaged over about 0.1 eV.", "Our list of phases has no other structure of this formula, so none was compared.", "r²SCAN can choose the wrong magnetic order in a metal."], "caution": "Some of these results are doubtful; see the notes after them.", "structure": {"cell": {"a": 3.977, "c": 6.626}, "sites": [["Li", "1a", 0, 0, 0], ["Gd", "1b", 0, 0, 0.5], ["Cu", "2d", "1/3", "2/3", 0.1649], ["P", "2d", "1/3", "2/3", 0.7656]], "relaxed_in": "r²SCAN", "before_relaxation": {"source": "a calculated one, made by putting other elements into a structure from the Materials Project or the Crystallography Open Database and relaxing it with the learned potential PET-OMat", "space_group": "P-3m1", "cell": {"a": 3.996, "c": 6.595}, "sites": [["Li", "1a", 0, 0, 0], ["Gd", "1b", 0, 0, 0.5], ["Cu", "2d", "1/3", "2/3", 0.1688], ["P", "2d", "1/3", "2/3", 0.7633]]}}, "values": {"formation_energy_eV_per_atom": -0.895, "energy_above_hull_meV_per_atom": 0, "cohesive_energy_eV_per_atom": 4.26, "band_gap_eV": 0.0, "states_at_fermi_level_per_eV_per_atom": 0.05, "unenhanced_sommerfeld_coefficient_mJ_per_K2_per_mol_of_atoms": 0.11, "density_g_per_cm3": 6.46, "volume_Å3_per_atom": 15.13, "magnetic_order": "ferromagnetic", "kind_of_order_is_decided_in_this_method": false, "net_moment_μB_per_formula_unit": 7.0, "dimensions_of_bonding": 3, "is_polar": false, "nearest_neighbours_Å": {"Cu–P": 2.34, "Li–Cu": 2.54, "Gd–P": 2.89}, "neighbours": {"Li": "6 Cu at 2.54 Å and 6 P at 2.77 Å", "Gd": "6 P at 2.89 Å and 6 Cu at 3.19 Å [GdP₆ octahedron, angles 87 to 93°]", "Cu": "4 P (3 at 2.34 and 1 at 2.65 Å), 3 Li at 2.54 Å, 3 Cu at 3.17 Å and 3 Gd at 3.19 Å [CuP₄ tetrahedron, uneven bonds, angles 101 to 116°]", "P": "4 Cu (3 at 2.34 and 1 at 2.65 Å), 3 Li at 2.77 Å and 3 Gd at 2.89 Å"}, "shortest_distances_of_other_pairs_Å": {"Li–Gd": 3.31, "Li–Li": 3.98, "Gd–Gd": 3.98}, "lowest_mixture_of_other_formulas": [{"formula": "Li2CuP", "space_group": "P6_3/mmc", "share_of_atoms": 0.333, "formation_energy_eV_per_atom": -0.636, "structure_is_from": "the Materials Project"}, {"formula": "GdCu4P2", "space_group": "P4_2/mnm", "share_of_atoms": 0.292, "formation_energy_eV_per_atom": -0.588, "structure_is_by_analogy": true}, {"formula": "GdCu2P2", "space_group": "P-3m1", "share_of_atoms": 0.208, "formation_energy_eV_per_atom": -0.811, "structure_is_from": "Alexandria"}, {"formula": "GdP", "space_group": "Fm-3m", "share_of_atoms": 0.167, "formation_energy_eV_per_atom": -1.79, "structure_is_from": "the Materials Project"}], "energy_above_that_mixture_meV_per_atom": -45}, "notes_on_the_results": {"notes": ["Through its 6 P, Li shares faces with 2 Gd and 6 Cu, edges with 6 Li, and corners with 12 Gd and 6 Cu. Through its 6 P, Gd shares faces with 2 Li, edges with 6 Gd and 6 Cu, and corners with 12 Li and 12 Cu. Through its 4 P, Cu shares faces with 3 Li, edges with 3 Gd and 3 Cu, and corners with 3 Li, 6 Gd and 6 Cu (Cu–P–Cu 116°).", "The formation energy is relative to bcc Li, ferromagnetic hcp Gd, fcc Cu and black P (measured enthalpies usually start from red P or else from white P, which lies higher).", "The relaxed crystal is itself among the listed phases, one built by analogy with a form of LiTbCu₂P₂.", "The magnetic order is undecided, since the lowest states are too close to rank with confidence.", "Its electrons could fill whole bands, but these overlap the next by at least 0.91 eV."]}, "run_times": {"relaxation_and_ground_state": ["r²SCAN single point, 6 runs (spin-polarised): from 10 s (6 atoms, 144 k-points) to 32 s (6 atoms, 1,176 k-points) on 4 vCPUs (Intel Xeon), summing to 1.7 min.", "r²SCAN single point, 5 runs (spin-polarised): from 13 s (12 atoms, 288 k-points, light settings) to 42 s (24 atoms, 144 k-points, light settings) on 16 vCPUs (Intel Xeon), summing to 2.2 min.", "r²SCAN relaxation (6 atoms, 450 k-points, spin-polarised, 5 steps): 10 s on 16 vCPUs (Intel Xeon).", "r²SCAN single point with band energies (6 atoms, 1,176 k-points, bands at 320 k-points, spin-polarised): 12 s on 16 vCPUs (Intel Xeon).", "Together these used 49 vCPU-minutes."]}}